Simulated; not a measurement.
{"formula": "Sc2AuAl", "space_group": "Amm2", "property": "relaxed structure and formation energy", "method": {"name": "r²SCAN", "program": "our DFT code", "known_error": "On alloys and other crystals with few anions or none in our tests, it missed measured formation enthalpies by 0.05 eV per atom and volumes by 1.5% on average. Its competing phases and elements may have used any of our builds. Put on one zero, their energies agreed within 0.13 meV per atom in nine of ten, but about one magnetic run in fifty ended in another state."}, "notes": ["A learned potential took the relaxation's first steps, and DFT finished it. No distortion of lower symmetry was looked for, except any that an order of spins or orbitals brings, so the crystal may be unstable against one.", "The values with spin–orbit coupling rest on a further run, with no atom moved and the spins started along c. All the others leave it out. In our tests on six compounds, our DFT code and VASP differed by 0.01 eV per atom on average in the coupling's effect on the formation energy.", "The hull is built from a list of measured and predicted phases of these elements, in the same method. Most of those were relaxed by a learned potential and then loosely by DFT, which in a few left the potential's cell as it was.", "In our tests the cohesive energies of 22 transition metals missed by 0.4 eV per atom on average, and a compound carries its elements' errors in proportion.", "The states at the Fermi level are averaged over about 0.1 eV.", "A label such as Sc1 counts that element's sites, in the structure's order.", "The formation energy is relative to hcp Sc (ferromagnetic in r²SCAN, unlike the real metal; the moments lower that metal by about 40 meV per Sc atom), fcc Au and fcc Al."], "caution": "Some of these results are doubtful; see the notes after them.", "structure": {"cell": {"a": 4.365, "b": 3.448, "c": 10.702}, "sites": [["Sc", "2a", 0, 0, 0], ["Sc", "2b", 0.5, 0, 0.308], ["Au", "2a", 0, 0, 0.7304], ["Al", "2b", 0.5, 0, 0.582]], "relaxed_in": "r²SCAN", "before_relaxation": {"source": "a calculated one from the Alexandria database", "space_group": "Amm2", "cell": {"a": 4.401, "b": 3.44, "c": 10.734}, "sites": [["Sc", "2a", 0, 0, 0], ["Sc", "2b", 0.5, 0, 0.3097], ["Au", "2a", 0, 0, 0.7309], ["Al", "2b", 0.5, 0, 0.5811]]}}, "values": {"formation_energy_eV_per_atom": -0.656, "energy_above_hull_meV_per_atom": 41, "cohesive_energy_eV_per_atom": 4.42, "band_gap_eV": 0.0, "states_at_fermi_level_per_eV_per_atom": 0.6, "unenhanced_sommerfeld_coefficient_mJ_per_K2_per_mol_of_atoms": 1.42, "density_g_per_cm3": 6.47, "volume_Å3_per_atom": 20.13, "magnetic_order": "ferromagnetic", "kind_of_order_is_decided_in_this_method": false, "net_moment_μB_per_formula_unit": 0.26, "formation_energy_with_spin_orbit_eV_per_atom": -0.68, "band_gap_with_spin_orbit_eV": 0.0, "states_at_fermi_level_with_spin_orbit_per_eV_per_atom": 0.59, "dimensions_of_bonding": 3, "is_polar": true, "nearest_neighbours_Å": {"Au–Al": 2.7, "Sc–Au": 2.89}, "neighbours": {"Sc1": "3 Au (1 at 2.89 and 2 at 3.01 Å), 4 Al at 2.92 Å and 6 Sc (2 at 3.45 and 4 at 3.46 Å)", "Sc2": "4 Au at 2.90 Å, 3 Al (1 at 2.93 and 2 at 2.97 Å) and 6 Sc (2 at 3.45 and 4 at 3.46 Å)", "Au": "2 Al at 2.70 Å, 7 Sc (1 at 2.89, 4 at 2.90 and 2 at 3.01 Å) and 2 Au at 3.45 Å", "Al": "2 Au at 2.70 Å and 7 Sc (4 at 2.92, 1 at 2.93 and 2 at 2.97 Å)"}, "shortest_distances_of_other_pairs_Å": {"Al–Al": 3.45}, "lowest_mixture_of_other_formulas": [{"formula": "Sc2Au", "space_group": "Pnma", "share_of_atoms": 0.5, "formation_energy_eV_per_atom": -0.715, "structure_is_from": "the Materials Project"}, {"formula": "ScAl2", "space_group": "Fd-3m", "share_of_atoms": 0.25, "formation_energy_eV_per_atom": -0.53, "structure_is_from": "the Materials Project"}, {"formula": "ScAuAl", "space_group": "P-62c", "share_of_atoms": 0.25, "formation_energy_eV_per_atom": -0.824, "structure_is_from": "the Materials Project"}], "energy_above_that_mixture_meV_per_atom": 41}, "notes_on_the_results": {"notes": ["Another structure of this formula, one built by analogy in space group Fm-3m, lies 38 meV per atom above the crystal.", "The magnetic order is undecided, since the lowest states are too close to rank with confidence. DFT often gives a metal weak moments that the real one lacks, so this one's may not be real."]}, "run_times": {"relaxation_and_ground_state": ["The learned potential PET-MAD, first guess at the structure, which DFT may not use (4 atoms): 18 s on 4 vCPUs (AMD EPYC).", "Our DFT code, r²SCAN single point, 9 runs: from 15 s (4 atoms, 420 k-points, light settings) to 63 s (8 atoms, 210 k-points, spin-polarised, light settings) on 4 vCPUs (Intel Xeon), summing to 5.1 min.", "Our DFT code, r²SCAN single point (8 atoms, 192 k-points, spin-polarised, light settings): 41 s on 16 vCPUs (Intel Xeon).", "Our DFT code, r²SCAN relaxation, 3 runs (4 atoms, 5 steps): from 27 s (480 k-points, spin-polarised) to 2.0 min (2,700 k-points, spin-polarised) on 16 vCPUs (Intel Xeon), summing to 3.1 min.", "Our DFT code, r²SCAN single point with band energies (4 atoms, 2,700 k-points, bands at 446 k-points, spin-polarised): 54 s on 16 vCPUs (Intel Xeon).", "Our DFT code, r²SCAN single point with density of states (4 atoms, 1,944 k-points, spin-polarised): 34 s on 16 vCPUs (Intel Xeon).", "Our DFT code, r²SCAN+SOC single point with density of states (4 atoms, 1,944 k-points): 65 s on 16 vCPUs (Intel Xeon).", "Together these used 2.1 vCPU-hours."]}}